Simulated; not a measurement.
{"what": "The passage of one Zn atom through monolayer 1H-MoS₂ with two neighbouring empty S columns.", "series": ["Metals through monolayer 1H-MoS₂ with two neighbouring empty S columns (the metal changes)", "Zn through openings in monolayer 1H-MoS₂ (the opening changes)"], "method": "Plane-wave PAW DFT in our DFT code, with a smooth cutoff about 450 eV, Gaussian smearing of 0.01 eV, a dipole correction and a search for lower electronic states at each minimum and top. Structures, and every value that names no other method, are from r²SCAN+rVV10 on Γ alone, at its own lattice constant. The values of HSE06+rVV10, rev-vdW-DF2, RPBE are single points at those structures, and not their own minima or saddles. HSE06's rVV10 has our DFT code's own fitted damping. RPBE has no dispersion. Each value under energies includes the change that r²SCAN+rVV10 gave on a Γ-centred 3×3 k-mesh. The periodic cell is neutral, with one guest, and the sheet free-standing, with no substrate, metal film or field. Energies are static, with no zero-point or thermal terms, and with collinear spin and no spin–orbit coupling.", "search": "The learned potential PET-MAD-S 1.6 proposed the structures: it dropped the atom on up to ten spots of each face (or of one, where they're alike) and put it at 16 random places in the sheet, all within 3.0 Å of the defect's middle, and relaxed 14 ways through, of which 1 had its minima relaxed in DFT. The minima and tops given here were then relaxed in r²SCAN+rVV10, with every atom free and the cell fixed, the tops by a climbing elastic band. The atom was also dropped into the widest channel in r²SCAN+rVV10 itself. The path is the lowest over all those hops, which may be joined through copies by symmetry. Hops that looked far lower than the highest weren't climbed. No path was tried on which the atom stays behind in place of one of the sheet's, so a lower route may exist.", "lab_check": "The barriers are unchecked, as we found no measured one for a metal's passage through a known opening. Against related measurements, mostly on supported sheets or bulk crystals, r²SCAN+rVV10 missed two of our marks. Taking a top under the free atom's energy plus 0.3 eV as passable, it gave 4 of 5 reported outcomes (3 of them inferred with DFT's help), but not the only one that was blocked, Au at bilayer silica. For K on graphene it gave a binding 46% (0.46 eV) stronger, and a height just over 7% lower, than those on graphite, against marks of 25% and 7%. It met our marks on 6 bond lengths in graphene's holes (1.2% off on average; 4 are EXAFS fits of N-doped carbon powders) and on adatoms' sites and magnetism (5 of 6 right, but not Co's site).", "known_errors": "The search can miss a lower path or minimum. A second one, with other random starts and twice the effort, moved 5 of 58 random cases' barriers by over 0.1 eV: one down by 0.4 eV (53%), and four up by 8 to 14%. Another learned potential led DFT to a barrier over 0.1 eV lower in 2 of 27 (by 4 to 5%), and to such a deeper minimum in 1 of 28 (by 7% of its binding). Cells about twice as large moved 10 barriers by 0.05 eV on average (1.5% of their mean, but 45% of the smallest), and their binding energies by up to 7%, though the cases that depend most on the k-mesh weren't among them. In 4 cases VASP, on the same structures, differed by up to 0.02 eV in the barrier (at most 8%) and up to 0.13 eV in the binding energy (29% of that one).", "definitions": "A minimum counts if the guest has pulled none of the sheet's atoms from its place and lies within 3.8 Å of the defect's axis, or else only where no other was found. A landing is the lowest such one that an atom dropped from that side relaxed into, which can lie within the sheet, or at which the proposed paths stopped at over 2.1 Å from the middle on that side, if the way from there has the same top. A barrier is the path's top over that landing, so it leaves out the energy to get away again afterwards. The binding energy is the free atom's and the empty sheet's, less that of the deepest minimum that counts, which needn't lie on the path. A height is over the sheet's middle plane, as that lies about the atom. The solid metal is hcp Zn.", "empty_sheet": {"cell": "Mo27S50", "unstrained_lattice_constant_A": 3.172, "faces_are_alike": true, "widest_straight_channel_radius_to_the_nuclei_A": 1.66, "cell_moment_muB": {"r²SCAN+rVV10": 0.0, "HSE06+rVV10": 0.0, "rev-vdW-DF2": 0.0, "RPBE": 0.0}, "highest_filled_and_lowest_empty_level_from_the_upper_vacuum_eV": {"r²SCAN+rVV10": [-6.01, -5.29], "HSE06+rVV10": [-6.29, -5.13]}, "about": "This is the lowest form that was found from starts near the plain cut. One whose atoms have hopped to other sites could be lower.", "largest_move_as_the_opening_relaxed_A": 0.32}, "free_atom_moment_muB": {"r²SCAN+rVV10": 0.0, "HSE06+rVV10": 0.0, "rev-vdW-DF2": 0.0, "RPBE": 0.0}, "energies": {"barrier_from_above_eV": {"r²SCAN+rVV10": 1.8, "HSE06+rVV10": 1.81, "rev-vdW-DF2": 1.86, "RPBE": 2.04}, "binding_energy_eV": {"r²SCAN+rVV10": 1.4, "HSE06+rVV10": 1.64, "rev-vdW-DF2": 0.85, "RPBE": 0.3}, "top_over_the_free_atom_eV": {"r²SCAN+rVV10": 0.41, "HSE06+rVV10": 0.17, "rev-vdW-DF2": 1.01, "RPBE": 1.74}, "deepest_minimum_over_the_solid_metal_eV": {"r²SCAN+rVV10": 0.29}, "top_over_the_solid_metal_eV": {"r²SCAN+rVV10": 2.09}, "deepest_minimum_over_an_adatom_on_the_perfect_sheet_eV": {"r²SCAN+rVV10": -1.2, "HSE06+rVV10": -1.43, "rev-vdW-DF2": -0.7, "RPBE": -0.45}, "top_over_an_adatom_on_the_perfect_sheet_eV": {"r²SCAN+rVV10": 0.6, "HSE06+rVV10": 0.38, "rev-vdW-DF2": 1.16, "RPBE": 1.59}}, "agreement": {"barrier_from_above": "The 4 functionals span 0.24 eV (13% of r²SCAN+rVV10's value), and agree on the sign.", "binding_energy": "The 4 functionals span 1.34 eV (96% of r²SCAN+rVV10's value), and agree on the sign.", "top_over_the_free_atom": "The 4 functionals span 1.57 eV (383% of r²SCAN+rVV10's value), and agree on the sign."}, "rates": {"about": "log₁₀ of the passages a second of an atom at the upper landing, by Arrhenius's law with an assumed, and not calculated, attempt frequency of 10¹³ per second. It leaves out getting away on the far side, and the atom's leaving by easier ways.", "at_100_C": {"r²SCAN+rVV10": -11.3, "HSE06+rVV10": -11.4, "rev-vdW-DF2": -12.1, "RPBE": -14.6, "spread_in_decades": 3.2}, "at_400_C": {"r²SCAN+rVV10": -0.5, "HSE06+rVV10": -0.6, "rev-vdW-DF2": -0.9, "RPBE": -2.3, "spread_in_decades": 1.8}}, "landing_from_above": {"height_A": 1.73, "nearest_neighbours_A": {"S": [2.44], "Mo": [2.58, 2.61, 2.65]}, "guest_hirshfeld_moment_muB": 0.0, "guest_bader_charge_e": 0.32, "largest_move_of_a_sheet_atom_A": 0.52, "cell_moment_muB": {"r²SCAN+rVV10": 0.0, "HSE06+rVV10": 0.0, "rev-vdW-DF2": 0.0, "RPBE": 0.0}, "highest_filled_and_lowest_empty_level_from_the_upper_vacuum_eV": {"r²SCAN+rVV10": [-5.72, -5.06], "HSE06+rVV10": [-6.0, -4.93]}}, "top_of_the_path": {"height_A": 0.22, "nearest_neighbours_A": {"Mo": [2.36, 2.41, 2.54, 2.75], "S": [2.42]}, "guest_hirshfeld_moment_muB": 0.0, "guest_bader_charge_e": 0.04, "sheet_bonds_opened": ["Mo–Mo from 2.82 to 3.94 Å"], "sheet_bonds_made": ["Mo–S from 3.94 to 2.66 Å"], "largest_move_of_a_sheet_atom_A": 1.47, "cell_moment_muB": {"r²SCAN+rVV10": 0.0, "HSE06+rVV10": 0.0, "rev-vdW-DF2": 0.0, "RPBE": 0.0}, "highest_filled_and_lowest_empty_level_from_the_upper_vacuum_eV": {"r²SCAN+rVV10": [-5.55, -5.03], "HSE06+rVV10": [-5.99, -4.91]}, "energy_of_bending_the_sheet_alone_eV": 2.79}, "path": {"about": "From above to below, in r²SCAN+rVV10, without the finer mesh. Energies count from the landing from above, and the images' include the smearing's entropy.", "steps": [{"minimum_eV": 0.0, "height_A": 1.73, "nearest_neighbours_A": {"S": [2.44], "Mo": [2.58, 2.61, 2.65]}}, {"hop": "climbed", "top_eV": 1.8, "images_height_A": [1.73, 1.69, 1.44, 0.88, 0.22, -0.5, -0.93, -1.44, -1.73], "images_eV": [0.0, 0.19, 0.92, 1.58, 1.8, 1.46, 0.96, 0.22, 0.0], "images_cell_moment_muB": [0, 0, 0, 0, 0, 0, 0, 0, 0]}, {"minimum_eV": 0.0, "height_A": -1.73, "nearest_neighbours_A": {"S": [2.44], "Mo": [2.58, 2.61, 2.65]}}], "crosses_this_far_from_the_axis_A": 1.4}, "structures": {"about": "Cartesian positions in Å, from r²SCAN+rVV10, of the guest and of 24 of the sheet's atoms about its way.", "cell": [[14.276, 8.242, 0.0], [-14.276, 8.242, 0.0], [0.0, 0.0, 17.0]], "empty": ["Mo 2.15 -0.56 0.00", "S 3.81 -1.35 1.55", "S 3.81 -1.35 -1.55", "S -3.83 1.38 1.56", "S -3.83 1.38 -1.55", "Mo -0.66 -0.38 0.00", "Mo -2.22 2.19 0.00", "S -2.34 4.01 1.55", "S -2.34 4.01 -1.55", "Mo 0.59 2.14 0.00", "S 2.14 1.23 1.56", "S 2.14 1.23 -1.56", "Mo -0.80 4.97 0.00", "S 0.73 3.98 1.55", "S 0.73 3.98 -1.55", "Mo 3.86 2.23 0.00", "Mo -2.27 -3.11 0.00", "S -0.71 -4.01 1.56", "S -0.72 -4.01 -1.55", "Mo 0.79 -3.02 0.00", "S -5.46 -1.34 -1.54", "Mo -3.82 -0.41 0.00", "S -2.11 -1.22 1.58", "S -2.11 -1.22 -1.58"], "landing_from_above": ["Zn -0.93 0.85 1.72", "Mo 2.18 -0.54 0.09", "S 3.85 -1.38 1.60", "S 3.79 -1.32 -1.49", "S -3.83 1.39 1.54", "S -3.81 1.42 -1.56", "Mo -0.42 -0.79 -0.20", "Mo -2.26 2.37 0.01", "S -2.39 4.13 1.58", "S -2.35 4.11 -1.56", "Mo 0.58 2.26 0.12", "S 2.23 1.31 1.63", "S 2.06 1.23 -1.47", "Mo -0.80 5.03 0.04", "S 0.75 4.09 1.62", "S 0.72 3.99 -1.49", "Mo 3.87 2.24 0.04", "Mo -2.31 -3.18 -0.05", "S -0.74 -4.08 1.52", "S -0.75 -4.09 -1.60", "Mo 0.75 -3.11 -0.05", "S -5.45 -1.33 -1.56", "Mo -3.79 -0.42 -0.03", "S -2.05 -1.31 1.51", "S -2.17 -1.35 -1.65"], "top_of_the_path": ["Zn -1.25 0.56 0.38", "Mo 2.22 -0.63 -0.02", "S 3.83 -1.41 1.50", "S 3.83 -1.36 -1.62", "S -3.96 1.51 1.59", "S -3.86 1.44 -1.54", "Mo -0.09 -1.52 0.74", "Mo -2.45 2.57 0.04", "S -2.44 4.27 1.63", "S -2.41 4.22 -1.60", "Mo 0.57 2.31 0.06", "S 2.17 1.23 1.53", "S 2.10 1.28 -1.50", "Mo -0.84 5.06 0.03", "S 0.71 4.06 1.59", "S 0.66 4.03 -1.54", "Mo 3.86 2.24 -0.01", "Mo -2.33 -3.19 0.11", "S -0.64 -3.96 1.62", "S -0.79 -4.12 -1.58", "Mo 0.97 -3.39 -0.14", "S -5.39 -1.31 -1.52", "Mo -3.84 -0.33 0.08", "S -2.38 -1.36 1.80", "S -1.80 -1.23 -1.15"]}, "run_times": ["relaxation with r²SCAN+rVV10 in our DFT code (3 atoms): 6 s on 8 vCPUs (AMD EPYC).", "starting structures, relaxed by the learned potential PET-MAD-S 1.6 (77 atoms): 58 s on 4 vCPUs (AMD EPYC).", "r²SCAN+rVV10 relaxations in our DFT code, with searches for lower electronic states, 21 runs (77 to 78 atoms): 103 to 491 s each on 16 vCPUs (AMD EPYC, Intel Xeon).", "a search for resting places and paths, by the learned potential PET-MAD-S 1.6 (78 atoms): 693 s on 8 vCPUs (Intel Xeon).", "r²SCAN+rVV10 climbing elastic band in our DFT code, with a search for lower electronic states at its top (78 atoms): 388 s on 16 vCPUs (AMD EPYC).", "single points in our DFT code, with searches for lower electronic states, by r²SCAN+rVV10, rev-vdW-DF2, RPBE, 4 runs (1 to 78 atoms): 27 to 2,888 s each on 16 vCPUs (AMD EPYC, Intel Xeon).", "HSE06+rVV10 single point in our DFT code, started from r²SCAN+rVV10's, with searches for lower electronic states, 4 runs (1 to 78 atoms): 12 to 68 s each on one H200.", "single points in our DFT code, with searches for lower electronic states, by r²SCAN+rVV10 (77 atoms): 655 s on 16 vCPUs (Intel Xeon).", "r²SCAN+rVV10 relaxation of the solid metal in our DFT code (2 atoms): 20 s on 8 vCPUs (AMD EPYC)."]}